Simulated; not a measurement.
{"formula": "Mg2MnPuO6", "space_group": "R3", "property": "magnetic ground state among collinear orders", "method": {"name": "r²SCAN+U (U = 1.7 eV on Mn)", "program": "dft", "known_error": "On oxides and halides with a U in our tests, it told rightly whether a magnet has a net moment or is an antiferromagnet in 158 of 184, missed measured ordered moments by 0.3 μB on average, and gave an order to 10 of 11 that really have none."}, "notes": ["The moments are spins alone, and a site's is that within a sphere whose radius is about 0.4 of its atom's shortest bond.", "A label such as O1 counts that element's sites, in the structure's order.", "The values with spin–orbit coupling rest on a further run, with no atom moved and the spins started along c. All the others leave it out. A small change in an actinide's spin doesn't show that the coupling matters little.", "A partly filled 5f shell has several states in r²SCAN, and a calculation can end in one that is up to 0.1 eV per atom above the lowest, with another gap and another ranking of the magnetic orders.", "The moments on plutonium are the spins alone, without the orbital moment, which opposes the spin and is usually as large or larger. The real moments on plutonium, and their order, may be quite different, or they may vanish.", "The fillings of the 5f orbitals in these states weren't compared, so some of the difference between them may not be a coupling of the spins.", "r²SCAN puts the filled 5f levels of plutonium too high and the empty ones too low, so the real gap may be much wider than r²SCAN's, as it was by 1.5 to 2 eV in our tests of three dioxides.", "With spin–orbit coupling a gap in r²SCAN+U is usually too narrow, so it needn't be nearer the real one than the gap without."], "caution": "Some of these results are doubtful; see the notes after them.", "structure": {"cell": {"a": 5.225, "c": 14.184}, "sites": [["Mg", "3a", 0, 0, 0], ["Mg", "3a", 0, 0, 0.5109], ["Mn", "3a", 0, 0, 0.2066], ["Pu", "3a", 0, 0, 0.717], ["O", "9b", -0.0235, 0.6697, 0.6091], ["O", "9b", 0.0436, 0.3897, 0.7855]], "relaxed_in": "r²SCAN+U (U = 1.7 eV on Mn)", "starting_structure": "a calculated one from the Alexandria database"}, "values": {"magnetic_order": "ferromagnetic", "kind_of_order_is_decided_in_this_method": true, "net_moment_μB_per_formula_unit": 7.0, "magnetisation_T": 0.73, "site_moments_μB": {"Mn": 2.88, "Pu": 3.45, "O1": -0.03, "O2": -0.08}, "with_spin_orbit": {"sizes_of_spin_moments_μB": {"Mn": 2.89, "Pu": 3.26}, "net_spin_moment_μB_per_formula_unit": 6.84}, "without_it_on_the_same_k_points": {"sizes_of_spin_moments_μB": {"Mn": 2.88, "Pu": 3.45}, "net_spin_moment_μB_per_formula_unit": 7.0}, "list_of_orders": [{"order": "parallel spins", "energy_meV_per_magnetic_atom": 0}, {"order": "spins opposed in 1/6 of the Mn–Pu pairs at 3.74 Å and 1/6 at 3.93 Å", "energy_meV_per_magnetic_atom": 13.6}, {"order": "spins opposed in none of the Mn–Pu pairs at 3.74 Å and all at 3.93 Å", "energy_meV_per_magnetic_atom": 23}, {"order": "spins opposed in 1/3 of the Mn–Pu pairs at 3.74 Å and 1/3 at 3.93 Å", "energy_meV_per_magnetic_atom": 26}, {"order": "spins opposed in all of the Mn–Pu pairs at 3.74 Å and none at 3.93 Å", "energy_meV_per_magnetic_atom": 54}, {"order": "Mn opposed to Pu (spins opposed in all of the Mn–Pu pairs at 3.74 Å and all at 3.93 Å)", "energy_meV_per_magnetic_atom": 75}]}, "ground_state": {"method": "r²SCAN+U", "program": "dft", "energy_above_hull_meV_per_atom": 159}, "notes_on_the_results": {"notes": ["By their coarse meshes of k-points, the list's energies can be several meV off.", "This is the lowest state found from nine collinear starts. The list's distances and energies, per Mn or Pu atom, are from rougher runs with fewer k-points, on the structure relaxed from parallel spins. With the two compared states relaxed and with the full k-points, the best other state of short period (spins opposed in none of the pairs at 3.74 Å and all at 3.93 Å) lies 21 meV per Mn or Pu atom higher. An order that turns over less often, as with two layers up and two down, or unevenly, as with one spin in four, lies closer to parallel spins, at +12.6 meV per Mn or Pu atom with the full k-points, but isn't counted as the best other state. The list leaves out further states, from +34 up."]}}